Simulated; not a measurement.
{"formula": "Cu2AsSe4", "space_group": "P-42m", "property": "orbital make-up of the electronic states", "method": {"name": "r²SCAN, with Löwdin's projections of the states", "program": "our DFT code", "known_error": "In our tests on 61 crystals, our DFT code and VASP agreed within 0.05 eV on a centre and 1 point on a share nine times in ten, but another choice of orbitals often changes a share by 10 to 60% of itself, and typically moves a centre by 0.1 eV, or by 0.3 for an early metal's d and 0.7 for a metal's p."}, "notes": ["Our DFT code projects the states on free atoms' orbitals, made orthogonal by Löwdin's method, and our own script averages over energy, so counts and shares are approximate.", "A shell's centre is the mean energy of the middle 80% of its filled states, over all its element's atoms, and its marks are the means around their 10% and 90% points. Its count includes its share of the bonds, so a formally empty shell has one too.", "Energies are from the Fermi level, and states are counted down to −12 eV, or −17 for As 4s, As 4p and Se 4p. A shell may have gaps between its marks, so its centre is a mean and needn't be a level. Weight in a distant band can pull a mark far out, and the centre too.", "Densities of states are of both spins, and are converged to about 5%, except beside narrow peaks and in dips. Those at the Fermi level are averaged over about 0.1 eV, so beside a steep edge they take in its tail.", "The rest of the states lies in shells that aren't named, such as most elements' outer s, or in no orbital, as between the atoms. Most metals' empty p shells aren't projected on, so their neighbours' counts and shares take in part of that weight.", "These states are calculated without spin–orbit coupling, which would split Se 4p."], "structure": {"cell": {"a": 5.563, "c": 5.13}, "sites": [["Cu", "2e", 0.5, 0, 0], ["As", "1b", 0.5, 0.5, 0.5], ["Se", "4n", 0.2402, 0.2402, 0.2595]], "relaxed_in": "r²SCAN", "starting_structure": "a calculated one from the Alexandria database"}, "values": {"filled_shells": {"Cu 3d": {"electrons_per_atom": 9.6, "centre_eV": -2.38, "lower_mark_eV": -3.7, "upper_mark_eV": -0.9}, "As 4s": {"electrons_per_atom": 1.6, "centre_eV": -12.38, "lower_mark_eV": -15.4, "upper_mark_eV": -7.5}, "As 4p": {"electrons_per_atom": 2.9, "centre_eV": null, "lower_mark_eV": null, "upper_mark_eV": -2.3}, "Se 4p": {"electrons_per_atom": 4.5, "centre_eV": -3.09, "lower_mark_eV": -5.7, "upper_mark_eV": -0.5}}, "states_at_the_fermi_level_per_eV_per_atom": 0.76, "mean_states_per_eV_per_atom_in_ranges_from_the_fermi_level": {"−1.5 to 0 eV": 0.81, "−0.3 to 0 eV": 0.89, "0 to 0.3 eV": 0.46, "0 to 1.5 eV": 0.28}, "shares_at_the_fermi_level_percent": {"Se 4p": 68, "Cu 3d": 27, "As 4p": 2, "As 4s": 1, "the rest": 3}, "states_at_the_fermi_level_per_eV_per_atom_of_its_element": {"Cu 3d": 0.72, "As 4s": 0.032, "As 4p": 0.082, "Se 4p": 0.9}}, "ground_state": {"method": "r²SCAN", "program": "our DFT code", "energy_above_hull_meV_per_atom": 59, "magnetic_order": "none"}, "notes_on_the_results": {"notes": ["Part of As 4p lies far down, among the s bands, which pull its lower mark down to −13.5 eV, and can pull its centre too, which comes out at −5.86 eV, so neither is given as a value.", "Within 1.5 eV of the Fermi level the density of states, per eV and atom and averaged over about 0.1 eV, is highest (1.04) at −0.80 eV. It stays above half of that from −1.18 to +0.13 eV. Within 1.5 eV of the Fermi level it is lowest (0.067) at +0.45 eV."]}, "run_times": {"this_property": ["Our DFT code, r²SCAN single point with density of states (7 atoms, 7×7×7 k-mesh, 1,872-point k-mesh for the density of states): 93 s on 4 vCPUs (Intel Xeon)."]}}